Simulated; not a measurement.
{"formula": "Sr2Mn(OH)6", "space_group": "P2_1/c", "property": "electronic permittivity and Born charges", "method": {"name": "HSE06 perturbation theory, with the ions held, on the structure from r²SCAN+U (U = 1.7 eV on Mn), in its magnetic order", "program": "dft", "known_error": "In our tests of HSE06 on 15 magnetic insulators, beside four in which it gave no value or didn't finish, the electronic permittivity was typically 6% from the measured one, and no crystal's mean error was much over 10%, except in two compounds of Eu, whose values were 20 and 51% too high, but no tested crystal was molecular or hydrogen-bonded."}, "notes": ["The indices and the reflectance, at normal incidence, hold well below the gap and above the vibrations, and the polarisability is by Clausius and Mossotti's relation. A single permittivity is a mean over directions, and the single index and the reflectance follow from the mean electronic permittivity. The principal indices are listed lowest first, and the birefringence is their spread.", "Tensors have x along a and y in the plane of a and b, and a Born tensor is that of the atom at its site's listed position, with a row for each direction of the field. An element's sites are numbered in the structure's order.", "The structure's stability wasn't tested in HSE06.", "The remaining notes are on the crystal's structure and ground state.", "In our tests on oxides of divalent Mn or Ni, the gap in r²SCAN with a U was mostly too narrow, by up to 1.8 eV.", "r²SCAN+U can choose the wrong magnetic order, or give one to a crystal that really has none."], "structure": {"cell": {"a": 5.802, "b": 6.238, "c": 9.996, "beta": 125}, "sites": [["Sr", "4e", 0.2799, 0.0744, 0.747], ["Mn", "2a", 0, 0, 0], ["O", "4e", 0.1428, 0.0354, 0.2546], ["O", "4e", 0.229, 0.711, 0.0532], ["O", "4e", 0.3812, 0.2081, 0.0577], ["H", "4e", 0.2947, 0.5673, 0.8146], ["H", "4e", 0.309, 0.6996, 0.9914], ["H", "4e", 0.287, 0.1856, 0.4713]], "relaxed_in": "r²SCAN+U (U = 1.7 eV on Mn)", "starting_structure": "a measured one from the Crystallography Open Database"}, "values": {"electronic_permittivity": 2.84, "refractive_index": 1.69, "principal_refractive_indices": [1.684, 1.685, 1.69], "birefringence": 0.005, "reflectance_below_the_gap": 0.065, "electronic_polarisability_Å3_per_formula_unit": 13.5, "electronic_permittivity_tensor": [[2.85, 0, -0.01], [0, 2.84, 0], [-0.01, 0, 2.85]], "born_charges_e": [{"site": "Sr", "mean": 2.45, "tensor": [[2.43, -0.05, 0], [-0.09, 2.5, -0.05], [0, -0.05, 2.41]]}, {"site": "Mn", "mean": 2.24, "tensor": [[2.21, -0.05, 0.01], [-0.01, 2.27, 0], [-0.06, 0.01, 2.25]]}, {"site": "O1", "mean": -1.61, "tensor": [[-1.55, -0.1, 0.12], [-0.12, -1.5, -0.08], [0.16, -0.05, -1.79]]}, {"site": "O2", "mean": -1.55, "tensor": [[-1.47, 0.04, -0.12], [0.02, -1.71, 0.11], [-0.14, 0.06, -1.48]]}, {"site": "O3", "mean": -1.69, "tensor": [[-1.78, -0.21, 0.05], [-0.17, -1.67, -0.04], [0.01, -0.03, -1.63]]}, {"site": "H1", "mean": 0.43, "tensor": [[0.42, 0.12, 0.07], [0.11, 0.46, 0.1], [0.07, 0.1, 0.4]]}, {"site": "H2", "mean": 0.4, "tensor": [[0.5, 0.06, -0.03], [0.06, 0.34, 0.04], [0.01, 0.05, 0.37]]}, {"site": "H3", "mean": 0.46, "tensor": [[0.35, -0.04, -0.09], [-0.03, 0.44, 0.13], [-0.08, 0.12, 0.6]]}]}, "ground_state": {"method": "r²SCAN+U", "program": "dft", "energy_above_hull_meV_per_atom": 0, "magnetic_order": "antiferromagnetic"}, "run_times": {"this_property": ["HSE06 single point (30 atoms, 18 k-points, spin-polarised): 24 s on 16 vCPUs (AMD EPYC).", "HSE06 DFPT permittivity and Born charges with their ground state (30 atoms, 18 k-points, spin-polarised): 6.5 min on 32 vCPUs (AMD EPYC).", "Together these used 3.6 vCPU-hours."]}}